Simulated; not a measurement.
{"material": "amorphous Ge₁₄S₄₇Se₂₃Te₁₆", "family": "infrared chalcogenide glasses", "design": {"base": "S", "second": "Se", "second_percent": 23, "third": "Te", "third_percent": 16, "fourth": "Ge", "fourth_percent": 14}, "nominal_atomic_percent": {"Ge": 14.0, "S": 47.0, "Se": 23.0, "Te": 16.0}, "method": "A learned potential (a NEP) cooled 6 melts of about 100 atoms (starting temperature 1200 K) at 0.7 K/ps, under 0.3 GPa, and another, PET-MAD, annealed them. r²SCAN+rVV10 then relaxed each glass's atoms and volume at 0 K. The melts were cooled under a load, which was chosen to bring six trial glasses near their measured densities. So fast a quench leaves more disorder than a real glass has, and the composition may really crystallise or unmix. VASP then calculated the cells in r²SCAN+rVV10 at one k-point, without spin. A cell counts as relaxed if no force is over 0.15 eV/Å. A learned potential proposes how the ions follow a strain or a field, and directions in which it slides are pinned. That can leave one cell's modulus a fifth too high. The moduli are Voigt's averages, an upper bound. Neighbours are counted within 0.4 Å of the sum of their covalent radii but not across four-membered rings, and their means are over the atoms. The mean bond length averages each kind of bond's median. The formation energy is from the elements' crystals and molecules, whose runs had their own cutoff and k-meshes, with no correction. The electrons' responses are plain r²SCAN's. The spectrum is of independent electrons on a finer mesh, with the empty bands raised by HSE06's shift. Tauc's line is fitted where α is 100,000 to 400,000 per cm. The index is at 1550 nm, from that spectrum alone. The index leaves out the defects' absorption, below the Tauc gap or under 0.25 eV in r²SCAN. A nearly gapless cell's index can be a fifth from the others'.", "check_against_measurements": {"summary": "Against measurements on chalcogenide films and glasses, this method's mean error, and its root-mean-square error in a change, were: density 3% low and 4% (32 cases, and 1 with no value); Young's modulus 14% low and 20% (32 cases); index 7% high and 11% (18 cases); dielectric constant κ 4% high and 24% (8 cases, and 2 with no value); Tauc gap 22% low and 29% (27 cases). Over amorphous materials of all sorts, they were 1% high and 2% for 50 bond lengths, and 1% high and 13% for 53 coordination numbers. Between like materials the Tauc gap did no better than predicting no change. There were too few cases to judge dielectric constant κ. No formation energy or thermal conductivity was compared.", "properties": {"density": {"bar": "met", "least_change_taken_as_resolved": "10%"}, "Young's modulus": {"bar": "missed, with an error in a change of 20%, against a bar of 13% and 44% for predicting no change", "least_change_taken_as_resolved": "22%"}, "refractive index": {"bar": "missed, with an error in a change of 11%, against a bar of 3.5% and 22% for predicting no change", "least_change_taken_as_resolved": "13%"}, "mean bond length": {"bar": "missed, with an error in a change of 2.7% among films, against a bar of 2% and 22% for predicting no change", "least_change_taken_as_resolved": "4%"}, "mean coordination number": {"bar": "missed, with an error in a change of 13% (15% among films), against a bar of 10% and 69% for predicting no change", "least_change_taken_as_resolved": "17%"}}, "failed": {"Tauc gap, between like materials": "an error in a change of 29%, against a bar of 9% and 24% for predicting no change"}}, "remarks": ["Tauc's line is fitted to the cells' mean r²SCAN spectrum of independent electrons, raised by that much, where α is 100,000 to 400,000 cm⁻¹."], "density_g_per_cm3": {"mean": 3.626, "standard_error": 0.013, "cells": 6}, "youngs_modulus_gpa": {"mean": 15.349, "standard_error": 0.568, "cells": 6}, "refractive_index": {"mean": 2.624, "standard_error": 0.011, "cells": 4}, "tauc_gap_ev": {"mean": 1.384, "standard_error": 0.102, "cells": 4}, "mean_coordination": {"mean": 2.33, "standard_error": 0.016, "cells": 6}, "mean_bond_length_angstrom": {"mean": 2.326, "standard_error": 0.005, "cells": 6}, "formation_energy_ev_per_atom": {"mean": -0.048, "standard_error": 0.002, "cells": 6}, "reuss_lower_bound_on_youngs_modulus_gpa": 14.046, "neighbours": {"Ge": {"S": {"number": 3.048, "median_distance_angstrom": 2.242}, "Se": {"number": 0.929, "median_distance_angstrom": 2.377}, "Te": {"number": 0.024, "median_distance_angstrom": 2.584}}, "S": {"Ge": {"number": 0.908, "median_distance_angstrom": 2.242}, "S": {"number": 0.511, "median_distance_angstrom": 2.048}, "Se": {"number": 0.255, "median_distance_angstrom": 2.218}, "Te": {"number": 0.326, "median_distance_angstrom": 2.464}}, "Se": {"Ge": {"number": 0.565, "median_distance_angstrom": 2.377}, "S": {"number": 0.522, "median_distance_angstrom": 2.218}, "Se": {"number": 0.333, "median_distance_angstrom": 2.381}, "Te": {"number": 0.58, "median_distance_angstrom": 2.572}}, "Te": {"Ge": {"number": 0.021, "median_distance_angstrom": 2.584}, "S": {"number": 0.958, "median_distance_angstrom": 2.464}, "Se": {"number": 0.833, "median_distance_angstrom": 2.572}, "Te": {"number": 0.5, "median_distance_angstrom": 2.791}}}, "spectrum": {"note": "Near and below the gap it includes the defect states that so fast a quench leaves.", "photon_energy_ev": [0.4, 0.9, 1.4, 1.9, 2.4, 2.9, 3.4, 3.9, 4.4], "epsilon_2": [0.0, 1.396, 0.759, 1.466, 3.677, 5.514, 6.724, 6.842, 6.209]}, "notes_on_the_results": {"remarks": ["Cell 1 gave no response to a field. Its gap in r²SCAN is under 0.25 eV, which is too narrow for a finite field.", "Cell 2 gave no response to a field. Its gap in r²SCAN is under 0.25 eV, which is too narrow for a finite field.", "Cell 3 gave no response to a field. Its Born charges missed their sum rule by over 0.1 e an atom, as a stalled run's can, and it is left out.", "HSE06's highest filled and lowest empty levels at Γ, which may be a defect's, lie 0.22, 0.18, 1.79, 1.18 eV apart in the cells. It puts the six levels on each side of the gap 0.49 eV further apart, on average, than r²SCAN does.", "The cells' own indices are 2.607, 2.611, 2.620, 2.657, and those cells' mean density is 3.634 g/cm³."]}, "run_times": ["melt and quench on a learned NEP in LAMMPS, and an anneal on PET-MAD-S 1.6, 6 runs (100 atoms): 852 to 1,096 s each on 4 vCPUs (AMD EPYC, Intel Xeon).", "r²SCAN+rVV10 relaxation in VASP, 6 runs (100 atoms): 532 to 2,038 s each on 16 vCPUs (AMD EPYC, Intel Xeon).", "r²SCAN response to a field in VASP, with no result, 2 runs: 116 to 121 s each on 16 vCPUs (AMD EPYC, Intel Xeon).", "r²SCAN+rVV10 elastic constants in VASP, 6 runs (100 atoms): 731 to 1,396 s each on 16 vCPUs (AMD EPYC).", "HSE06 levels in VASP, 4 runs (100 atoms): 176 to 1,462 s each on 16 vCPUs (AMD EPYC).", "r²SCAN optical spectrum in VASP, 4 runs (100 atoms): 635 to 1,355 s each on 16 vCPUs (AMD EPYC, Intel Xeon).", "r²SCAN response to a field in VASP, 2 runs (100 atoms): 1,551 to 2,762 s each on 16 vCPUs (Intel Xeon).", "r²SCAN+rVV10 force constants in VASP (100 atoms): 521 s on 16 vCPUs (Intel Xeon)."]}